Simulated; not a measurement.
{"formula": "Ca2FeGaO5", "space_group": "Pnma", "property": "magnetic ordering temperature, exchange couplings and magnons", "method": {"name": "r²SCAN linear response, with a classical Monte Carlo", "program": "The DFT code and UppASD 6.0.2", "known_error": "On insulators it came within a fifth of the measured ordering temperature for 10 of 16 in our first test, but within a quarter for only 3 of 11 in a second, where it gave 0.5 to 5 times the measured one."}, "notes": ["The spins are turned slightly, with all the electrons free to relax, and the energy is mapped on E = −Σ J e·e over pairs of unit vectors, so a positive J favours parallel spins.", "The magnons are from linear spin-wave theory without anisotropy.", "The response is on a k-mesh of 50 points, with 372 empty bands and a smearing of 0.05 eV.", "The response leaves out the U with which the crystal was relaxed.", "The Curie–Weiss temperature is much rougher than an ordering temperature, and can have the wrong sign where couplings compete.", "A coupling's neighbours are the number of such pairs that an atom of its first site has, on average.", "With the same couplings, quantum spins S would have mean-field and Curie–Weiss temperatures (S + 1)/S times as large as these classical ones.", "For Cr, Mn, Fe and Ni, r²SCAN's couplings are about 1.1 to 1.7 times too strong (judging by Alaei et al., arXiv:2504.15764). Classical spins order too low, which partly hides that in the temperature.", "The remaining notes are on the crystal's structure and ground state.", "In our tests on oxides, the gap in r²SCAN with a U missed measured ones by 0.5 eV on average, and was about as often too wide as too narrow.", "r²SCAN+U can choose the wrong magnetic order, or give one to a crystal that really has none."], "structure": {"cell": {"a": 5.41, "b": 14.592, "c": 5.62}, "sites": [["Ca", "8d", 0.0225, 0.1087, 0.4745], ["Fe", "4a", 0, 0, 0], ["Ga", "4c", 0.0472, 0.25, 0.932], ["O", "4c", 0.3923, 0.25, 0.8697], ["O", "8d", 0.0331, 0.6427, 0.9227], ["O", "8d", 0.2338, 0.5166, 0.2667]], "relaxed_in": "r²SCAN+U (U = 2.5 eV on Fe)", "starting_structure": "a calculated one from the Materials Project"}, "values": {"neel_temperature_K": 460, "mean_field_temperature_K": 776, "curie_weiss_temperature_K": -719, "model_keeps_the_order": true, "magnon_bandwidth_meV": 88, "fastest_magnon_speed_km_per_s": 37, "slowest_magnon_speed_km_per_s": 15, "mean_spins_with_what_they_induce_μB": {"Fe": 4.75}, "chief_couplings": [{"pair": "Fe–Fe", "distance_Å": 3.9, "neighbours": 4, "spins": "opposed", "J_meV": -46.6}, {"pair": "Fe–Fe", "distance_Å": 7.3, "neighbours": 2, "spins": "opposed", "J_meV": -2.7}, {"pair": "Fe–Fe", "distance_Å": 7.8, "neighbours": 4, "spins": "parallel", "J_meV": 1.8}]}, "measured": ["Measured on Ca2FeGaO5 (phase not stated): Néel temperature 315 K."], "ground_state": {"method": "r²SCAN+U", "program": "dft", "energy_above_hull_meV_per_atom": 0, "magnetic_order": "antiferromagnetic"}, "notes_on_the_results": {"notes": ["In this calculation it is an insulator.", "All of one atom's couplings add up to: Fe +201 meV. In such a sum each counts as positive where it favours this order. The model fades them out between 7 and 14 Å, and each sum is of the faded ones, though the chief couplings are given whole. In the model, parallel spins lie 193 meV per spin above this order, with the structure held.", "In the model this order is stable against every small turn, so no spiral, canting or other order lies lower."]}, "run_times": {"this_property": ["r²SCAN single point (36 atoms, 32 k-points, spin-polarised, light settings): 10 s on 16 vCPUs (AMD EPYC).", "r²SCAN single point with exchange couplings (36 atoms, 50 k-points, spin-polarised): 8.1 min on 16 vCPUs (AMD EPYC).", "UppASD, classical Heisenberg Monte Carlo temperature scan with the model's ground state and spin waves (4 spins and 196 couplings per cell, supercells of some thousands of spins): 55 s on 16 vCPUs (AMD EPYC).", "Together these used 2.5 vCPU-hours."]}}